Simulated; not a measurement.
{"formula": "La8NiAg2", "space_group": "C2/m", "property": "orbital make-up of the electronic states", "method": {"name": "r²SCAN, with Löwdin's projections of the states", "program": "our DFT code", "known_error": "In our tests on 61 crystals, our DFT code and VASP agreed within 0.05 eV on a centre and 1 point on a share nine times in ten, but another choice of orbitals often changes a share by 10 to 60% of itself, and typically moves a centre by 0.1 eV, or by 0.3 for an early metal's d and 0.7 for a metal's p."}, "notes": ["Our DFT code projects the states on free atoms' orbitals, made orthogonal by Löwdin's method, and our own script averages over energy, so counts and shares are approximate.", "A shell's centre is the mean energy of the middle 80% of its filled states, over all its element's atoms, and its marks are the means around their 10% and 90% points. Its count includes its share of the bonds, so a formally empty shell has one too.", "Energies are from the Fermi level, and states are counted down to −12 eV, or −17 for La 5d. A shell may have gaps between its marks, so its centre is a mean and needn't be a level. Weight in a distant band can pull a mark far out, and the centre too.", "Densities of states are of both spins, and are converged to about 5%, except beside narrow peaks and in dips. Those at the Fermi level are averaged over about 0.1 eV, so beside a steep edge they take in its tail.", "The rest of the states lies in shells that aren't named, such as most elements' outer s, or in no orbital, as between the atoms. Most metals' empty p shells aren't projected on, so their neighbours' counts and shares take in part of that weight.", "The d shell of La is wide enough to take in part of the neighbours' states, so its weight in the filled states and at the Fermi level can be too high.", "The f shell of La is empty in the free atom, so its count is mixed in from other states, and its weight in the filled states and at the Fermi level depends much on the projection."], "values": {"filled_shells": {"La 5d": {"electrons_per_atom": 2.3, "centre_eV": -1.21, "lower_mark_eV": -3.3, "upper_mark_eV": -0.2}, "La 4f": {"electrons_per_atom": 0.1, "centre_eV": -0.93, "lower_mark_eV": -3.3, "upper_mark_eV": -0.1}, "Ni 3d": {"electrons_per_atom": 8.8, "centre_eV": -1.82, "lower_mark_eV": -2.1, "upper_mark_eV": -1.0}, "Ag 4d": {"electrons_per_atom": 9.7, "centre_eV": -5.11, "lower_mark_eV": -5.2, "upper_mark_eV": -5.0}}, "states_at_the_fermi_level_per_eV_per_atom": 0.87, "mean_states_per_eV_per_atom_in_ranges_from_the_fermi_level": {"−1.5 to 0 eV": 1.1, "−0.3 to 0 eV": 1.04, "0 to 0.3 eV": 0.95, "0 to 1.5 eV": 1.5}, "shares_at_the_fermi_level_percent": {"La 5d": 72, "La 4f": 9, "Ni 3d": 5, "Ag 4d": 1, "the rest": 14}, "states_at_the_fermi_level_per_eV_per_atom_of_its_element": {"La 5d": 0.86, "La 4f": 0.1, "Ni 3d": 0.48, "Ag 4d": 0.043}}, "structure": {"cell": {"a": 19.08, "b": 5.355, "c": 7.01, "beta": 110.99}, "sites": [["La", "4i", 0.0873, 0, 0.4464], ["La", "4i", 0.1648, 0, 0.0077], ["La", "4i", 0.2958, 0, 0.6735], ["La", "4i", 0.4808, 0, 0.1954], ["Ni", "2a", 0, 0, 0], ["Ag", "4i", 0.3322, 0, 0.2727]], "relaxed_in": "r²SCAN", "starting_structure": "a calculated one from the Alexandria database"}, "ground_state": {"method": "r²SCAN", "program": "our DFT code", "energy_above_hull_meV_per_atom": 30, "magnetic_order": "none"}, "notes_on_the_results": {"notes": ["Within 1.5 eV of the Fermi level the density of states, per eV and atom and averaged over about 0.1 eV, is highest (2.28) at the upper end of that range. Within 1.5 eV of the Fermi level it is lowest (0.86) at +0.05 eV."]}, "run_times": {"this_property": ["Our DFT code, r²SCAN single point with density of states (11 atoms, 294 k-points, 1,690-point k-mesh for the density of states): 1.9 min on 16 vCPUs (AMD EPYC)."]}}